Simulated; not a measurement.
{"formula": "Mg4SnGe", "space_group": "R-3m", "property": "orbital make-up of the electronic states", "method": {"name": "r²SCAN, with Löwdin's projections of the states", "program": "our DFT code", "known_error": "In our tests on 61 crystals, our DFT code and VASP agreed within 0.05 eV on a centre and 1 point on a share nine times in ten, but another choice of orbitals often changes a share by 10 to 60% of itself, and typically moves a centre by 0.1 eV, or by 0.3 for an early metal's d and 0.7 for a metal's p."}, "notes": ["Our DFT code projects the states on free atoms' orbitals, made orthogonal by Löwdin's method, and our own script averages over energy, so counts and shares are approximate.", "A shell's centre is the mean energy of the middle 80% of its filled states, over all its element's atoms, and its marks are the means around their 10% and 90% points. Its count includes its share of the bonds, so a formally empty shell has one too.", "Energies are from the valence-band top, and states are counted down to −17 eV. A shell may have gaps between its marks, so its centre is a mean and needn't be a level. Weight in a distant band can pull a mark far out, and the centre too.", "The shares of the highest filled and the lowest empty state are means over any states that are degenerate with them. Those within 0.3 eV can differ, since a flatter band nearby can outweigh that state.", "These states are calculated without spin–orbit coupling, which would split Sn 5p, and could mix or swap the make-up of the band edges.", "The remaining notes are on the crystal's structure and ground state.", "With spin–orbit coupling a gap in r²SCAN is usually too narrow, so it needn't be nearer the real one than the gap without."], "caution": "Some of these results are doubtful; see the notes after them.", "structure": {"cell": {"a": 4.647, "c": 22.73}, "sites": [["Mg", "6c", 0, 0, 0.1279], ["Mg", "6c", 0, 0, 0.3785], ["Sn", "3a", 0, 0, 0], ["Ge", "3b", 0, 0, 0.5]], "relaxed_in": "r²SCAN", "starting_structure": "a calculated one from the Alexandria database"}, "values": {"filled_shells": {"Sn 5s": {"electrons_per_atom": 1.7, "centre_eV": -7.83, "lower_mark_eV": -8.7, "upper_mark_eV": -4.4}, "Sn 5p": {"electrons_per_atom": 4.7, "centre_eV": -2.37, "lower_mark_eV": -4.4, "upper_mark_eV": -0.8}, "Ge 4s": {"electrons_per_atom": 1.7, "centre_eV": -8.87, "lower_mark_eV": -9.6, "upper_mark_eV": -5.4}, "Ge 4p": {"electrons_per_atom": 4.6, "centre_eV": -2.63, "lower_mark_eV": -4.5, "upper_mark_eV": -1.1}}, "shares_within_0.3_eV_of_the_valence_band_top_percent": {"Sn 5p": 71, "Ge 4p": 24, "the rest": 6}, "shares_within_0.3_eV_of_the_conduction_band_bottom_percent": {"Ge 4s": 2, "Ge 4p": 1, "Sn 5p": 1, "the rest": 96}, "shares_of_the_highest_filled_state_percent": {"Sn 5p": 78, "Ge 4p": 18, "the rest": 3}, "shares_of_the_lowest_empty_state_percent": {"Ge 4s": 3, "the rest": 97}}, "ground_state": {"method": "r²SCAN", "program": "our DFT code", "energy_above_hull_meV_per_atom": 18, "magnetic_order": "none"}, "notes_on_the_results": {"notes": ["The rest of the states lies in shells that aren't named, such as most elements' outer s, or in no orbital, as between the atoms. At the conduction-band bottom it is so large that the named shells are a poor description. Most metals' empty p shells aren't projected on, so their neighbours' counts and shares take in part of that weight.", "The remaining notes are on the crystal's structure and ground state.", "In r²SCAN, a gap as narrow as this crystal's is often half the real one, or less."]}, "run_times": {"this_property": ["Our DFT code, r²SCAN single point with density of states (6 atoms, 8×8×8 k-mesh, 14×14×14 k-mesh for the density of states): 11 s on 16 vCPUs (AMD EPYC)."]}}